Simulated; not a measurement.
{"formula": "PtPS", "space_group": "Pbcn", "property": "one free layer's structure and bands, and the energy to peel it off the crystal", "method": {"name": "r²SCAN+rVV10, with HSE06 for the gap that is marked so", "program": "dft", "known_error": "In our tests its exfoliation energies lay within the wide scatter of measurements for three crystals and 35% under the one measurement for a fourth, the gaps of 11 monolayers were on average a fifth narrower than tunnelling spectra give on a substrate (which itself narrows them), and the ionisation energies of three dichalcogenides were within 0.15 eV of the usual values on a substrate, so that with the narrow gaps their affinities came out 0.4 to 0.6 eV too large, while wide-gap BN's ionisation energy was 1.5 eV too small. Those tests were all without HSE06."}, "notes": ["Here k is in the reciprocal vectors of the layer's cell.", "The layer's other figures leave out spin–orbit coupling.", "The layer was relaxed with about 14 Å of vacuum between its images, keeping its symmetry, and wasn't tested for distortions or unstable vibrations. Its cell is converged to about 0.3% by its stress, with any steps made between relaxations in fixed cells.", "The space group and the ground state are the bulk crystal's, as are the sizes of the errors in the later notes, though their warnings about the method hold for the layer too.", "The remaining notes are on the crystal's structure and ground state.", "The gap in r²SCAN+rVV10 is typically 20 to 30% too narrow, by our tests."], "caution": "Some of these results are doubtful; see the notes after them.", "values": {"exfoliation_energy_meV_per_Å2": 25.8, "exfoliation_energy_meV_per_atom": 69, "layer_band_gap_eV": 2.12, "layer_gap_is_direct": false, "layer_least_direct_gap_eV": 2.32, "layer_valence_top_at": "a point near k = (0.5, 0.08)", "layer_conduction_bottom_at": "a point near k = (0.3, 0.36)", "layer_band_gap_hse06_eV": 2.79, "layer_band_gap_with_spin_orbit_eV": 2.03, "layer_ionisation_energy_eV": 6.16, "layer_electron_affinity_eV": 4.04, "layer_magnetic_order": "none", "layer_thickness_between_outermost_nuclei_Å": 4.21, "layer_strain_when_freed_percent": {"least": -0.3, "greatest": -0.2}, "layer_spacing_in_the_crystal_Å": 6.96, "shortest_contact_between_layers_Å": 3.47}, "structure": {"free_layer": {"layer_group_in_its_standard_setting": "p2/b11", "cell": {"a": 5.629, "b": 5.659, "gamma": 90.0}, "columns": ["element", "x", "y", "height_Å"], "atoms": [["Pt", 0.2528, 0.3404, -1.517], ["Pt", 0.7472, 0.8404, -1.517], ["Pt", 0.2528, 0.1596, 1.517], ["Pt", 0.7472, 0.6596, 1.517], ["P", 0.3683, 0.717, -1.104], ["P", 0.6317, 0.217, -1.104], ["P", 0.3683, 0.783, 1.104], ["P", 0.6317, 0.283, 1.104], ["S", 0.1353, 0.9537, -2.105], ["S", 0.8647, 0.4537, -2.105], ["S", 0.1353, 0.5463, 2.105], ["S", 0.8647, 0.0463, 2.105]], "relaxed_in": "r²SCAN+rVV10"}, "bulk_crystal": {"cell": {"a": 13.922, "b": 5.644, "c": 5.668}, "sites": [["Pt", "8d", 0.1095, 0.2461, 0.1584], ["P", "8d", 0.0793, 0.1311, 0.7825], ["S", "8d", 0.1498, 0.3653, 0.5453]], "relaxed_in": "r²SCAN+rVV10", "starting_structure": "a guess, made by putting other elements into another crystal's structure, and relaxing or resizing it with learned potentials"}}, "ground_state": {"method": "r²SCAN+rVV10", "program": "dft", "energy_above_hull_meV_per_atom": 12, "magnetic_order": "none"}, "notes_on_the_results": {"notes": ["Where the edges lie is less sure than the gap, since other valleys may come close.", "In HSE06, by the DFT code, at the same positions and without spin–orbit coupling, the layer's gap is 2.79 eV, indirect by 0.21 eV. The crystal's gap in HSE06 is 2.46 eV.", "In the DFT code's r²SCAN+rVV10, the layer's gap is 2.03 eV with spin–orbit coupling and 2.12 eV without.", "The shortest contact between the crystal's layers is Pt–S, which may be partly a chemical bond, unlike those in the van der Waals crystals of our tests.", "The remaining notes are on the crystal's structure and ground state.", "Learned potentials relaxed some other structures of this formula and put them higher, and DFT didn't calculate them, so one may still be lower."]}, "run_times": {"this_property": ["r²SCAN+rVV10 single point, 8 runs: from 13 s (12 atoms, 16 k-points, cell with vacuum) to 46 s (24 atoms, 32 k-points) on 4 vCPUs, summing to 3.9 min.", "r²SCAN+rVV10 single point, 22 runs (24 atoms, 32 k-points): 10 to 17 s each on 16 vCPUs (AMD EPYC), summing to 4.7 min.", "r²SCAN+rVV10 relaxation in a fixed cell, 4 runs (12 atoms, 16 k-points, cell with vacuum): from 8 s (5 steps) to 10 s (6 steps) on 16 vCPUs (AMD EPYC), summing to 35 s.", "r²SCAN+rVV10 single point with band energies, 4 runs (12 atoms, 16 k-points, cell with vacuum): from 10 s (bands at 41 k-points) to 17 s (bands at 54 k-points) on 16 vCPUs (AMD EPYC), summing to 52 s.", "r²SCAN+rVV10 single point with band energies, 2 runs (12 atoms, 16 k-points, bands at 15 k-points, cell with vacuum): 23 to 24 s each on 4 vCPUs (AMD EPYC).", "HSE06 single point with band energies (12 atoms, 18 k-points, bands at 5 k-points): 26 s on 32 vCPUs (AMD EPYC).", "HSE06 single point with band energies (24 atoms, 24 k-points, bands at 4 k-points): 50 s on 16 vCPUs (AMD EPYC).", "r²SCAN+rVV10+SOC single point with band energies (12 atoms, 12 k-points, bands at 16 k-points, cell with vacuum): 27 s on 16 vCPUs (AMD EPYC).", "Together these used 2.5 vCPU-hours."]}}